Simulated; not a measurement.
{"formula": "Ti3Cu2Ga4", "space_group": "C2/m", "property": "electric field gradients and quadrupole couplings", "method": {"name": "r²SCAN", "program": "dft", "known_error": "In our tests on 74 crystals, 83 quadrupole couplings of various elements lay typically 10% from the measured ones, and within 25% four times in five, though small ones can be far off."}, "notes": ["The gradients are for atoms at rest. Vzz is the tensor's principal value of largest size. A coupling is the size of eQVzz/h, for the isotope's tabulated quadrupole moment Q (Stone, IAEA, INDC(NDS)-0833, 2021). A site's number counts its element's sites in the structure's order."], "structure": {"cell": {"a": 9.299, "b": 4.17, "c": 7.785, "beta": 119.12}, "sites": [["Ti", "2a", 0, 0, 0], ["Ti", "4i", 0.3366, 0, 0.3305], ["Cu", "4i", 0.3885, 0, 0.7194], ["Ga", "4i", 0.0685, 0, 0.396], ["Ga", "4i", 0.2897, 0, 0.9478]], "relaxed_in": "r²SCAN", "starting_structure": "a calculated one from the Alexandria database"}, "values": {"sites": {"Ti1": {"Vzz_1e21_V_per_m2": -6.68, "asymmetry": 0.32, "isotope": "49Ti", "quadrupole_coupling_size_MHz": 39.9, "highest_NQR_line_MHz": 8.46}, "Ti2": {"Vzz_1e21_V_per_m2": -6.61, "asymmetry": 0.16, "isotope": "49Ti", "quadrupole_coupling_size_MHz": 39.5, "highest_NQR_line_MHz": 8.44}, "Cu": {"Vzz_1e21_V_per_m2": 0.6, "asymmetry": 0.2, "Vzz_axis": "at 83° to its shortest bond (to Ga)", "isotope": "63Cu", "quadrupole_coupling_size_MHz": 3.22, "highest_NQR_line_MHz": 1.62}, "Ga1": {"Vzz_1e21_V_per_m2": 7.19, "asymmetry": 0.7, "isotope": "69Ga", "quadrupole_coupling_size_MHz": 29.7, "highest_NQR_line_MHz": 16.0}, "Ga2": {"Vzz_1e21_V_per_m2": 5.0, "asymmetry": 0.76, "isotope": "69Ga", "quadrupole_coupling_size_MHz": 20.7, "highest_NQR_line_MHz": 11.3}}}, "ground_state": {"method": "r²SCAN", "program": "dft", "energy_above_hull_meV_per_atom": 7, "magnetic_order": "none"}, "notes_on_the_results": {"notes": ["By Löwdin's projections, Cu's d orbitals hold 9.67 electrons, and dxy + dx²−y² − (dxz + dyz)/2 − dz² is −0.05, with z along the axis of Vzz. These counts move charge from anions to cations, so they compare only between sites with like neighbours, and to about 0.03 electron. A positive imbalance makes Vzz more positive, but uneven p orbitals, which aren't counted, often outweigh it.", "At Ti1, Ti2, Ga1 and Ga2, a coarser mesh of k-points may change the gradient by up to a quarter, or by 0.04 × 10²¹ V/m² where it is small."]}, "run_times": {"this_property": ["r²SCAN single point with electric field gradients, 2 runs (9 atoms): 24 s (1,536 k-points) and 52 s (3,200 k-points) on 16 vCPUs (AMD EPYC).", "r²SCAN single point (9 atoms, 720 k-points): 18 s on 16 vCPUs (AMD EPYC).", "Together these used 25 vCPU-minutes."]}}